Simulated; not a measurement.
{"material": "amorphous Ge₃₄As₂₆Te₄₀", "nominal_atomic_percent": {"As": 26.0, "Ge": 34.0, "Te": 40.0}, "how_its_cells_were_made": "A learned potential (a NEP) cooled 6 melts of about 100 atoms (starting temperature 1200 K) at 0.7 K/ps, under 0.3 GPa, and another, PET-MAD, annealed them. VASP, in r²SCAN+rVV10 without spin, then relaxed each glass's atoms and volume at 0 K. The melts were cooled under a load, which was chosen to bring six trial glasses near their measured densities. So fast a quench leaves more disorder than a real glass has, and the composition may really crystallise or unmix.", "cell": "Number 6 of 6. One cell's values scatter about the glass's.", "atoms_in_the_cell": {"As": 26, "Ge": 34, "Te": 40}, "structure": {"method": "A learned potential's quench, last relaxed in r²SCAN+rVV10 by our DFT code.", "cubic_cell_side_angstrom": 14.471, "positions_angstrom": {"As": [[13.9, 0.09, 13.03], [6.83, 5.54, 12.26], [4.52, 11.14, 10.51], [12.92, 7.28, 11.47], [12.28, 3.08, 0.89], [8.93, 1.66, 10.3], [13.5, 0.47, 0.98], [12.44, 8.03, 6.78], [3.09, 14.13, 0.05], [6.22, 13.3, 2.9], [10.01, 9.68, 12.11], [13.71, 12.59, 1.99], [8.24, 6.38, 10.44], [11.95, 10.6, 9.37], [5.01, 10.74, 0.63], [12.28, 1.83, 12.21], [9.87, 11.5, 10.45], [12.28, 11.27, 0.49], [7.13, 11.05, 7.48], [3.89, 3.49, 13.49], [11.07, 0.4, 10.57], [12.01, 12.91, 3.72], [12.15, 13.68, 7.53], [11.08, 8.41, 10.25], [10.23, 13.21, 12.16], [9.69, 3.17, 8.5]], "Ge": [[7.64, 4.68, 8.78], [6.79, 10.97, 2.29], [6.65, 7.96, 9.22], [13.37, 2.8, 10.1], [1.82, 12.21, 7.91], [12.49, 12.56, 12.87], [0.15, 1.61, 5.61], [14.35, 9.13, 12.22], [8.22, 7.78, 5.48], [7.89, 14.14, 1.15], [3.95, 2.66, 3.55], [13.64, 13.54, 5.5], [6.68, 9.27, 4.14], [9.79, 13.91, 6.84], [3.81, 3.35, 7.54], [2.31, 8.61, 12.44], [10.1, 6.7, 4.22], [1.41, 1.06, 1.18], [7.26, 5.57, 1.36], [11.13, 0.75, 3.27], [3.7, 13.81, 7.32], [10.63, 5.21, 0.77], [13.55, 11.22, 11.08], [6.72, 13.97, 5.31], [6.85, 7.69, 13.51], [2.28, 5.32, 7.6], [4.83, 1.37, 14.34], [2.0, 3.46, 0.67], [3.84, 13.35, 2.26], [1.84, 5.82, 10.02], [4.98, 8.3, 0.61], [0.6, 4.12, 11.45], [11.58, 8.1, 2.68], [14.3, 6.82, 5.6]], "Te": [[2.02, 1.43, 7.94], [6.02, 2.32, 2.02], [8.97, 11.68, 1.1], [5.43, 2.65, 5.65], [12.32, 1.75, 7.1], [11.64, 9.62, 4.87], [4.57, 13.68, 9.89], [11.05, 5.81, 6.51], [5.42, 3.45, 9.63], [9.12, 4.54, 3.03], [8.59, 11.94, 5.47], [6.56, 6.07, 6.74], [2.32, 0.51, 3.72], [2.4, 2.2, 11.78], [8.78, 7.82, 0.73], [2.93, 10.04, 8.78], [12.48, 3.01, 3.53], [8.84, 9.04, 7.78], [0.17, 4.92, 13.96], [11.25, 4.51, 10.15], [5.27, 7.35, 3.06], [0.46, 13.15, 9.99], [8.53, 4.06, 13.71], [2.59, 7.4, 0.29], [6.66, 14.38, 13.23], [0.43, 11.22, 5.93], [3.13, 10.89, 2.47], [3.93, 7.14, 10.98], [14.27, 9.56, 0.32], [2.41, 7.4, 6.03], [14.4, 4.5, 6.84], [10.1, 1.44, 0.95], [13.75, 6.56, 3.07], [9.07, 1.18, 4.97], [0.01, 7.58, 9.38], [7.39, 9.59, 11.74], [2.37, 4.63, 3.01], [5.13, 10.22, 6.02], [2.9, 11.15, 12.62], [7.92, 14.26, 8.71]]}}, "density": {"method": "The volume that VASP's r²SCAN+rVV10 gave after the learned potential's quench.", "known_error": "It was about 4% under the measured density in 32 chalcogenide glasses and films.", "g_per_cm3": 5.22}, "thermal_conductivity": {"method": "Calculated by the harmonic theory of Allen and Feldman, in r²SCAN+rVV10 without spin, by our plane-wave PAW DFT code. That relaxed the cell's atoms again at its volume, to 0.003 eV/Å, and found its force constants by perturbation theory, at 300 eV and Γ. They were interpolated to 4×4×4 wavevectors. The long-ranged forces of the Born charges are left out in this cell, where the filled and empty levels at that k-point, which may be a defect's, lie within 0.5 eV, and the levels there are smeared by 0.05 eV. A mode's diffusivity sums its couplings to the others by the heat flux, and we gave that sum's delta function a Gaussian's standard deviation of 0.36 meV, which is four spacings of the lower half of the modes. The modes have Bose–Einstein statistics, and the structure is frozen at every temperature. Anharmonicity, the long free paths of sound waves, any electrons' heat and a film's interfaces are left out.", "known_error": "It usually reads low, and it failed its check on changes. For about 35 chalcogenide glasses and films at room temperature, it gave a median of about 0.75 of the measured value, and 0.6 to 1.15 for eight in ten. Most bulk selenides read about 0.7, as did Ge₂Sb₂Te₅, the best-measured film, while one laboratory's films and two Te-rich glasses mostly read high. It followed the changes among bulk Ge–Ga–Se glasses, but among like tellurides it did worse than assuming none. Other temperatures are unchecked, and many such glasses soften or crystallise below 600 K.", "at_300_k_w_per_m_k": 0.148, "along_x_y_and_z_at_300_k_w_per_m_k": [0.149, 0.153, 0.142], "by_temperature_w_per_m_k": {"100 K": 0.136, "150 K": 0.143, "200 K": 0.146, "250 K": 0.147, "300 K": 0.148, "400 K": 0.149, "500 K": 0.149, "600 K": 0.149}}, "run_times": ["r²SCAN+rVV10 relaxation, perturbation theory and Allen–Feldman sums in our DFT code (100 atoms): 953 s on 16 vCPUs (AMD EPYC)."]}